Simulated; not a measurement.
{"formula": "Al2O3", "space_group": "Pnnm", "property": "orbital make-up of the electronic states", "method": {"name": "r²SCAN, with Löwdin's projections of the states", "program": "our DFT code", "known_error": "In our tests on 61 crystals, our DFT code and VASP agreed within 0.05 eV on a centre and 1 point on a share nine times in ten, but another choice of orbitals often changes a share by 10 to 60% of itself, and typically moves a centre by 0.1 eV, or by 0.3 for an early metal's d and 0.7 for a metal's p."}, "notes": ["Our DFT code projects the states on free atoms' orbitals, made orthogonal by Löwdin's method, and our own script averages over energy, so counts and shares are approximate.", "A shell's centre is the mean energy of the middle 80% of its filled states, over all its element's atoms, and its marks are the means around their 10% and 90% points. Its count includes its share of the bonds, so a formally empty shell has one too.", "What a shell has below the lowest energy that is counted, as in the 2s bands of N, O and F, is left out, so its count can be short.", "Energies are from the valence-band top, and states are counted down to −12 eV. A shell may have gaps between its marks, so its centre is a mean and needn't be a level. Weight in a distant band can pull a mark far out, and the centre too.", "The shares of the highest filled and the lowest empty state are means over any states that are degenerate with them. Those within 0.3 eV can differ, since a flatter band nearby can outweigh that state.", "The remaining notes are on the crystal's structure and ground state.", "The gap in r²SCAN is typically 20 to 30% too narrow, by our tests."], "caution": "Some of these results are doubtful; see the notes after them.", "structure": {"cell": {"a": 4.629, "b": 9.611, "c": 2.996}, "sites": [["Al", "4g", -0.0846, 0.1692, 0], ["O", "2a", 0, 0, 0], ["O", "4g", 0.2332, 0.2773, 0]], "relaxed_in": "r²SCAN", "starting_structure": "a calculated one from the Materials Project"}, "values": {"filled_shells": {"Al 3p": {"electrons_per_atom": 0.7, "centre_eV": -4.06, "lower_mark_eV": -6.2, "upper_mark_eV": -1.4}, "O 2p": {"electrons_per_atom": 5.2, "centre_eV": -3.29, "lower_mark_eV": -6.0, "upper_mark_eV": -0.8}}, "shares_within_0.3_eV_of_the_valence_band_top_percent": {"O 2p": 96, "Al 3p": 3, "the rest": 1}, "shares_within_0.3_eV_of_the_conduction_band_bottom_percent": {"Al 3p": 8, "O 2p": 2, "the rest": 90}, "shares_of_the_highest_filled_state_percent": {"O 2p": 97, "Al 3p": 2, "the rest": 1}, "shares_of_the_lowest_empty_state_percent": {"Al 3p": 1, "the rest": 99}}, "ground_state": {"method": "r²SCAN", "program": "our DFT code", "energy_above_hull_meV_per_atom": 134, "magnetic_order": "none"}, "notes_on_the_results": {"notes": ["The rest of the states lies in shells that aren't named, such as most elements' outer s, or in no orbital, as between the atoms. At the conduction-band bottom it is so large that the named shells are a poor description.", "The remaining notes are on the crystal's structure and ground state.", "The crystal's relaxation moved far from the starting structure.", "The crystal lies 134 meV per atom above another structure of this formula, a measured one (COD 2300448) in space group R-3c."]}, "run_times": {"this_property": ["Our DFT code, r²SCAN single point with density of states (10 atoms, 162 k-points, 1,368-point k-mesh for the density of states): 20 s on 16 vCPUs (AMD EPYC)."]}}